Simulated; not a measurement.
{"formula": "ZrVGe", "space_group": "P4/nmm", "property": "electric field gradients and quadrupole couplings", "method": {"name": "r²SCAN", "program": "dft", "known_error": "In our tests on 74 crystals, none a known magnet or with a U, 83 quadrupole couplings lay typically 10% from the measured ones, but small ones can be far off, and in four salts with nearly degenerate d orbitals Fe's Mössbauer splittings were mostly 1.6 to 3 times too large."}, "notes": ["The gradients are for atoms at rest. Vzz is the tensor's principal value of largest size. A coupling is the size of eQVzz/h, for the isotope's tabulated quadrupole moment Q (Stone, IAEA, INDC(NDS)-0833, 2021).", "The gradients are those of the magnetic state, whose order, uneven filling of the orbitals or slight distortion can give a site a gradient or an asymmetry that the structure's symmetry forbids. Where it makes a site's atoms differ, the largest is given. An NQR line leaves out the hyperfine field of that order, which would split it."], "caution": "Some of these results are doubtful; see the notes after them.", "structure": {"origin_choice": 2, "cell": {"a": 3.728, "c": 7.335}, "sites": [["Zr", "2c", 0.25, 0.25, 0.3609], ["V", "2a", 0.75, 0.25, 0], ["Ge", "2c", 0.25, 0.25, 0.7514]], "relaxed_in": "r²SCAN", "starting_structure": "a calculated one from the Open Quantum Materials Database"}, "values": {"sites": {"Zr": {"Vzz_1e21_V_per_m2": -3.0, "asymmetry": 0.0, "isotope": "91Zr", "quadrupole_coupling_size_MHz": 12.8, "highest_NQR_line_MHz": 3.83}, "V": {"Vzz_1e21_V_per_m2": 0.01}, "Ge": {"Vzz_1e21_V_per_m2": -0.7, "asymmetry": 0.0, "isotope": "73Ge", "quadrupole_coupling_size_MHz": 3.31, "highest_NQR_line_MHz": 0.551}}}, "ground_state": {"method": "r²SCAN", "program": "dft", "energy_above_hull_meV_per_atom": 0, "magnetic_order": "antiferromagnetic"}, "notes_on_the_results": {"notes": ["By Löwdin's projections, V's d orbitals hold 3.97 electrons, and dxy + dx²−y² − (dxz + dyz)/2 − dz² is +0.06, with z along the axis of Vzz. These counts move charge from anions to cations, so they compare only between sites with like neighbours, and to about 0.03 electron. A positive imbalance makes Vzz more positive, but uneven p orbitals, which aren't counted, often outweigh it.", "At Zr and Ge, a coarser mesh of k-points may change the gradient by up to a quarter, or by 0.04 × 10²¹ V/m² where it is small.", "At V the asymmetry comes out as 0.00, with Vzz along c, and 51V's coupling and highest NQR line as 0.019 and 0.004 MHz. Only Vzz is given as a value, and it shows only that the gradient is near zero, since in a metal so small a one may be mostly the k-mesh's noise.", "The remaining notes are on the crystal's structure and ground state.", "Only some starts reach its moments, and DFT often gives such a metal moments that the real one lacks, so this one's may not be real."]}, "run_times": {"this_property": ["r²SCAN single point with electric field gradients, 2 runs (12 atoms, spin-polarised): 18 s (484 k-points) and 29 s (864 k-points) on 16 vCPUs (AMD EPYC).", "r²SCAN single point (12 atoms, 484 k-points, spin-polarised): 24 s on 16 vCPUs (AMD EPYC).", "Together these used 19 vCPU-minutes."]}}